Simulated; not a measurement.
{"formula": "HfPt4Zn2In", "space_group": "P4/mmm", "property": "optical response and colour of a metal", "method": {"name": "r²SCAN", "program": "dft", "known_error": "In our tests on 21 metals, its reflectance near 633 nm missed the measured one by 4 percentage points in the median, but by 19 to 28 in copper, TiN and AuAl₂, and in an earlier test by 38 in VN."}, "notes": ["The spectrum is that of independent particles, without local fields or spin–orbit coupling. The free electrons' damping isn't calculated, but taken as 0.1 eV. The transitions between bands are smeared by 0.1 eV, and their lifetimes, which would smooth peaks and dips, are left out.", "A reflectance is a flat surface's at normal incidence, and the colour is that of its mirror reflection in daylight. They and ε are means over polarisations. The film is free-standing and has that mean ε, and the sunlight is AM1.5G. The sphere is far smaller than the wavelength, and a value for a range is a mean over photon energy. The dip is the lowest clear local minimum from 390 to 750 nm, and its place is only rough.", "The lowest plasmon is taken as the first energy at which ε₁ rises through zero with an ε₂ under 2, or under 5 if that zero is sharp. The strongest peak of energy loss can lie far higher. Over 8 eV ε₁ often grazes zero, so the plasmon can be many eV wide, and another zero could have counted. Its energy hasn't been tested against measurement."], "structure": {"cell": {"a": 4.726, "c": 5.778}, "sites": [["Hf", "1a", 0, 0, 0], ["Pt", "4i", 0, 0.5, 0.2521], ["Zn", "1b", 0, 0, 0.5], ["Zn", "1c", 0.5, 0.5, 0], ["In", "1d", 0.5, 0.5, 0.5]], "relaxed_in": "r²SCAN", "starting_structure": "a calculated one from the Open Quantum Materials Database"}, "values": {"unscreened_plasma_energy_of_free_electrons_eV": 5.78, "least_unscreened_plasma_energy_over_polarisations_eV": 1.96, "polarisation_of_plasmon_and_onset": "across c", "lowest_plasmon_eV": 13.13, "interband_onset_eV": null, "reflectance_percent": {"450 nm": 50, "550 nm": 53, "633 nm": 48, "650 nm": 49}, "permittivity_at_633_nm": {"ε1": 3.2, "ε2": 17}, "dip_in_reflectance": {"wavelength_nm": 630, "reflectance_percent": 48}, "interband_ε2": {"0.5 eV": 30, "0.75 eV": 27, "1 eV": 23, "1.25 eV": 15, "1.5 eV": 17, "2 eV": 17, "3 eV": 14, "5 eV": 8.2}, "colour_CIELAB": {"L*": 77, "a*": -3, "b*": 2, "C*": 3}, "sunlight_absorbed_by_an_opaque_piece_percent": 41, "daylight_through_a_10_nm_film_percent": 24, "width_of_hyperbolic_range_eV": 0.0, "absorption_of_a_small_sphere_in_water_um2_per_um3": {"400 to 700 nm": 15, "700 to 1350 nm": 6.5}, "mean_interband_ε2_from_800_to_2500_nm": 22}, "ground_state": {"method": "r²SCAN", "program": "dft", "energy_above_hull_meV_per_atom": 84, "magnetic_order": "none"}, "notes_on_the_results": {"notes": ["The free electrons' plasma energy is 5.78 eV (6.9 across c and 2.0 along c). The plasmon is given for light polarised across c, where the crystal conducts best. That polarisation's ε₁ first rises through zero at 1.81 eV, but with an ε₂ of 15 that is too damped to count as a plasmon. The lowest zero that is sharp, or has little loss, is the plasmon at 13.13 eV.", "For light polarised across c, the ε₂ of the transitions between bands is already over 1 at 0.3 eV, the lowest energy that is looked at, so no onset is given. A clear window, in which it stays under 1 just above the plasmon, is looked for only where the plasmon lies under 5 eV.", "The absorption of a small sphere of it in water has no strong, clear peak between 0.5 and 5 eV, but rises to 49 μm² per μm³ by 5 eV. The sphere's plasmon needs ε₁ near −3.5 and a small ε₂.", "From 0.3 eV, the lowest energy that is looked at, to 1.80 eV, ε₁ is negative for one polarisation and positive for another, and that is the widest of several such stretches. But to count as hyperbolic it has to be larger in size than ε₂ in both, and no such range is 0.05 eV wide. Within that stretch it comes nearest at 0.51 eV, where ε is −165 + 58i across c and 36 + 45i along c."]}, "run_times": {"this_property": ["r²SCAN single point with independent-particle optics (8 atoms, 490 k-points, 245-point k-mesh for the optics, 135 bands, k·p interpolation between the k-points): 1.7 min on 4 vCPUs (Intel Xeon)."]}}